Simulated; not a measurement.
{"formula": "CsTbS2", "space_group": "P6_3/mmc", "property": "Seebeck coefficient against doping and temperature", "of": {"carriers": "holes"}, "method": {"name": "Boltzmann equation at a constant relaxation time, on HSE06's bands without spin–orbit coupling, as our own script fitted them to its levels and r²SCAN's", "program": "Our DFT code and BoltzTraP2 26.3.1", "known_error": "In our only tests with gaps over 1 eV in r²SCAN, on three oxides and TiCoSb, whose gaps reach 2.2 eV, it fell short of all 14 measured coefficients, typically by a third. Those tests were with spin–orbit coupling. Our checks add no k-points between the lines that a note describes, so a value can occasionally be off by several times what they show, above all where many bands cross near an edge, as in a supercell."}, "notes": ["Each mass is that of one parabolic band with as many holes and the same conductivity or Seebeck coefficient.", "The values without an axis are for grains of all orientations side by side.", "While one sign of carrier conducts, the coefficient depends on how the relaxation time changes with energy, and not on its length. The second set of values has scattering in proportion to the density of states, which in doped crystals missed measurements by more, nearly always falling short, and sometimes had the wrong sign.", "Doping only moves the Fermi level in the static crystal's bands, which is crude at 10²¹ per cm³. Phonon drag and polarons are left out, and whether the crystal can be so doped or so heated isn't calculated.", "The remaining notes are on the crystal's structure and ground state.", "Tb is calculated as trivalent, with its 4f electrons held in the core, so their moment and levels are left out. Its PAW file is pslibrary's, regenerated with an added f projector that was set by agreement with VASP.", "The gap in r²SCAN+rVV10 is usually too narrow, but the 4f levels that are left out, above all Pr's and Tb's, can really lie inside a wide gap, and make the real one narrower still."], "caution": "Some of these results are doubtful; see the notes after them.", "structure": {"cell": {"a": 4.072, "c": 16.019}, "sites": [["Cs", "2c", "1/3", "2/3", 0.25], ["Tb", "2a", 0, 0, 0], ["S", "4f", "1/3", "2/3", 0.5921]], "relaxed_in": "r²SCAN+rVV10", "starting_structure": "a calculated one from the Materials Project"}, "values": {"net_doping_per_cm3": [1e+18, 1e+19, 1e+20, 1e+21], "seebeck_coefficient_microvolt_per_K": {"300 K": [625, 427, 230, 69], "600 K": [704, 506, 309, 131], "900 K": [759, 561, 364, 180]}, "seebeck_coefficient_with_scattering_by_density_of_states_microvolt_per_K": {"300 K": [598, 400, 201, 29], "600 K": [661, 462, 265, 81], "900 K": [708, 510, 313, 127]}, "seebeck_coefficient_by_axis_microvolt_per_K": {"a": {"300 K": [622, 424, 227, 64], "600 K": [699, 501, 304, 127], "900 K": [756, 558, 361, 178]}, "c": {"300 K": [null, null, null, null], "600 K": [null, null, null, null], "900 K": [null, null, null, null]}}, "conductivity_over_relaxation_time_1e18_per_ohm_m_s": {"300 K": [0.023, 0.23, 2.3, 17], "600 K": [0.019, 0.19, 1.8, 15], "900 K": [0.016, 0.16, 1.5, 14]}, "conductivity_over_relaxation_time_by_axis_1e18_per_ohm_m_s": {"a": {"300 K": [0.033, 0.33, 3.3, 24], "600 K": [0.026, 0.26, 2.6, 21], "900 K": [0.022, 0.21, 2.1, 19]}, "c": {"300 K": [null, null, null, null], "600 K": [null, null, null, null], "900 K": [null, null, null, null]}}, "fermi_level_below_the_valence_band_top_eV": {"300 K": [-0.13, -0.07, -0.01, 0.11], "600 K": [-0.31, -0.19, -0.07, 0.08], "900 K": [-0.52, -0.34, -0.16, 0.05]}, "conductivity_mass_in_electron_masses": {"300 K": [1.2, 1.2, 1.2, 1.6], "600 K": [1.5, 1.5, 1.5, 1.8], "900 K": [1.8, 1.8, 1.8, 2.1]}, "seebeck_mass_in_electron_masses": {"300 K": [2.8, 2.8, 2.7, 2.4], "600 K": [2.6, 2.6, 2.5, 2.5], "900 K": [2.6, 2.6, 2.6, 2.7]}, "highest_power_factor_over_relaxation_time_1e10_W_per_m_K2_s": {"300 K": 13, "600 K": 27, "900 K": 44}, "doping_at_that_power_factor_per_cm3": {"300 K": 2e+20, "600 K": 6e+20, "900 K": 1e+21}, "seebeck_coefficient_at_that_power_factor_microvolt_per_K": {"300 K": 170, "600 K": 162, "900 K": 180}, "gap_of_these_bands_eV": 3.06}, "ground_state": {"method": "r²SCAN+rVV10", "program": "our DFT code", "energy_above_hull_meV_per_atom": 0, "magnetic_order_without_4f_moments": "none"}, "notes_on_the_results": {"notes": ["The bands are r²SCAN's, corrected by a fit to HSE06's own levels at 58 k-points. Near the edges the fit misses a point that is left out of it by about 1 meV, on average.", "The bands have a gap of 3.06 eV, against a gap of 2.52 eV in r²SCAN. The 4f electrons of Tb are held in the core. That leaves out their moments, which would scatter the carriers, and their levels, which may lie in the gap and trap them.", "These bands leave out spin–orbit coupling, which our DFT code can't give with the PAW files that we made to hold 4f in the core. It would change the coefficient wherever it splits or moves a band's edge. In VASP's r²SCAN, the bands have a gap of 2.49 eV with it, and a gap of 2.55 eV without.", "The sums count the calculated bands' states within 1.2 eV of the band edges, with BoltzTraP2's limit on the Fermi function's argument (fd._FD_XMAX) set to 60. For the second set, our script finds the mean squared velocity at each energy in bins of 0.005 meV, on up to eight randomly shifted k-meshes.", "BoltzTraP2 interpolated the bands from 170 k-points that symmetry leaves distinct, and misses further points near the edges by about 6 meV. The crystal's lattice planes lie up to 16.0 Å apart, so each k-point near a band edge was put on a line of 12 across the zone, at right angles to those planes. As a check, the sums were repeated with lines of half as many, and with a Fourier series that is smoother from one line to the next, each time with other random shifts. That changes the given tables of Seebeck coefficients and conductivities by 5% or less, with a coefficient's size taken as at least 86 μV/K and at most 500. Any that it changes by over 5%, or doesn't give, is null, as is an axis's coefficient wherever its conductivity is. So is any mass or power factor that rests on one, or itself changes by over 10%, or whose best doping isn't settled.", "The highest power factor is sought among the dopings of 10¹⁷ to 10²¹ per cm³ that give the coefficient the carriers' own sign, and leave the Fermi level within 0.5 eV of the gap. At 900 K it is still rising at one of those limits."]}, "run_times": {"this_property": ["Our DFT code, r²SCAN single point, 2 runs (8 atoms): 6 s (72 k-points) and 9 s (243 k-points) on 4 vCPUs (Intel Xeon).", "Our DFT code, r²SCAN single point with band energies, 6 runs (8 atoms, 72 k-points): from 7 s (bands at 8 k-points) to 19 s (bands at 47 k-points) on 4 vCPUs (Intel Xeon), summing to 68 s.", "Gaussian-process model of a hybrid's correction to the bands, 3 runs: 2 s each on 4 vCPUs (AMD EPYC), summing to 6 s.", "Our DFT code, HSE06 single point with band energies, 2 runs (8 atoms, 50 k-points, light settings): 2.9 min (bands at 20 k-points) and 5.1 min (bands at 28 k-points) on 16 vCPUs (Intel Xeon).", "Our DFT code, r²SCAN single point with band energies (8 atoms, 72 k-points, bands at 109 k-points): 15 s on 16 vCPUs (Intel Xeon).", "BoltzTraP2, band interpolation and Boltzmann transport, 3 runs (8 atoms, 8 bands): from 17 s (170 irreducible k-points) to 19 s (119 irreducible k-points) on 4 vCPUs (AMD EPYC), summing to 54 s.", "Together these used 2.4 vCPU-hours."]}}